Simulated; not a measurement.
{"formula": "Ti6Ni5Ru", "space_group": "C2/m", "property": "plasma frequency and Fermi velocity", "method": {"name": "r²SCAN", "program": "The DFT code and BoltzTraP2 26.3.1", "known_error": "In our tests on 28 metals, its plasma frequencies missed the measured ones by 13% in the median and were mostly too high, most of all in the magnets Fe and FeSn, at 1.7 and 2.6 times the measured."}, "notes": ["BoltzTraP2 interpolated the bands from 1403 irreducible k-points. The sums over the Fermi surface are at 300 K, without spin–orbit coupling. The plasma frequency is Drude's, unscreened. All electrons are taken to have one mean free path λ, which isn't calculated. Correlations that make electrons heavier are left out.", "These are the figures of the magnetic order that is given, and can change much with that order.", "The remaining notes are on the crystal's structure and ground state.", "r²SCAN can give a metal moments that are too large, or that the real one lacks, and can choose the wrong order."], "caution": "The crystal's structure or ground state is in some doubt; see the notes after the results.", "values": {"plasma_frequency_eV": 2.67, "rms_fermi_velocity_1e5_m_per_s": 2.26, "resistivity_times_mean_free_path_1e-16_ohm_m2": 16.7, "lowest_plasma_frequency_eV": 1.98, "highest_plasma_frequency_eV": 3.32, "resistivity_times_mean_free_path_along_best_axis_1e-16_ohm_m2": 11.5, "resistivity_times_mean_free_path_along_worst_axis_1e-16_ohm_m2": 28.3}, "structure": {"cell": {"a": 13.144, "b": 5.949, "c": 4.31, "beta": 104.95}, "sites": [["Ti", "4g", 0, 0.2471, 0], ["Ti", "8j", 0.1732, 0.2497, 0.6445], ["Ni", "2c", 0, 0, 0.5], ["Ni", "4i", 0.1576, 0, 0.0975], ["Ni", "4i", 0.3424, 0, 0.8884], ["Ru", "2d", 0, 0.5, 0.5]], "relaxed_in": "r²SCAN", "starting_structure": "a calculated one from the Alexandria database"}, "ground_state": {"method": "r²SCAN", "program": "dft", "energy_above_hull_meV_per_atom": 53, "magnetic_order": "antiferromagnetic"}, "notes_on_the_results": {"notes": ["The plasma frequency is 3.32 eV along b, 2.54 at 13° from [10−1] and 1.98 at 29° from the normal to the ab plane, with a root mean square of 2.67. On their own k-mesh, these sums have 0.73 states per eV and atom at the Fermi level.", "The resistivity times λ is 11.5 × 10⁻¹⁶ Ω m² along b, 17.7 at 11° from [10−1] and 28.3 at 28° from the normal to the ab plane, with a harmonic mean of 16.7.", "The remaining notes are on the crystal's structure and ground state.", "The crystal's relaxation began in space group Immm with 12 atoms in the primitive cell, and didn't keep that symmetry.", "Against the structure on which the magnetic orders were first compared, the lowest one's relaxation strains the crystal by up to 8.0% and shifts atoms by up to 0.35 Å."]}, "run_times": {"this_property": ["r²SCAN single point with band energies, 17 runs (24 atoms, 288 k-points, spin-polarised): from 78 s (bands at 72 k-points) to 3.7 min (bands at 160 k-points) on 16 vCPUs, summing to 34 min.", "BoltzTraP2, band interpolation and Boltzmann transport, 4 runs (24 atoms): from 6 s (30 bands, 72 irreducible k-points) to 16 s (32 bands, 1,403 irreducible k-points) on 4 vCPUs (Intel Xeon), summing to 35 s.", "Together these used 9.2 vCPU-hours."]}}